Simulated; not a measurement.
{"formula": "MnSbS2Br", "space_group": "C2/m", "property": "lattice thermal conductivity", "of": {"temperature_K": 600}, "method": {"name": "the phonons' Boltzmann equation with three-phonon, four-phonon and isotope scattering but none by spins, and wave-like tunnelling between branches, on forces from r²SCAN+rVV10", "program": "The DFT code, phono3py 4.13 and FourPhonon 1.3, with our own scripts for the force constants", "known_error": "In our tests near 300 K, some in PBEsol, crystals that were too anharmonic for this method or had imaginary modes came out at 0.3 to 4 times the measured value."}, "notes": ["An element's sites are numbered in the order in which the structure lists them.", "Wavevectors q are in the reciprocal axes of the conventional cell.", "The values leave out spin–orbit coupling.", "The remaining notes are on the crystal's structure and ground state.", "Without a U, the gap in r²SCAN+rVV10 of a compound with moments on an open d shell can be several times too narrow.", "r²SCAN+rVV10 can choose the wrong magnetic order, or give one to a crystal that really has none."], "caution": "Some of these results are doubtful; see the notes after them.", "values": {"conductivity_W_per_m_K": null}, "structure": {"cell": {"a": 12.559, "b": 3.84, "c": 9.47, "beta": 91.63}, "sites": [["Mn", "2a", 0, 0, 0], ["Mn", "2c", 0, 0, 0.5], ["Sb", "4i", 0.2908, 0, 0.1921], ["S", "4i", 0.0728, 0, 0.7571], ["S", "4i", 0.361, 0, 0.9489], ["Br", "4i", 0.3655, 0, 0.5672]], "relaxed_in": "r²SCAN+rVV10", "starting_structure": "a measured one from the Crystallography Open Database"}, "ground_state": {"method": "r²SCAN+rVV10", "program": "dft", "energy_above_hull_meV_per_atom": 0, "magnetic_order": "antiferromagnetic"}, "notes_on_the_results": {"notes": ["The conductivity isn't settled, since at 600 K the calculated widths of its phonons are on average 10.6% of their frequencies, and we trust this perturbation theory only up to 8%. The fitted force constants give no imaginary phonon.", "Much of the heat would pass by tunnelling between modes, which this method overestimates in a crystal of weakly bound layers, chains or molecules. The solution itself came to 0.88 W/(m K), as a mean over directions. That and the figures below may be far off, and count as no values. In our tests, crystals that were too anharmonic mostly came out at 0.4 to 0.9 times their measured conductivities, but CuI at 4 times. The force constants were fitted to the forces in 70 randomly displaced supercells, with Born charges found by perturbation theory with PBEsol+U, on the crystal as relaxed in that, with a U of 3.9 eV on Mn.", "By direction, the solution came to 0.67 W/(m K) along a, 1.29 along b and 0.68 along c, and its principal values are 0.61, 0.75 and 1.29. The lowest lies 44° from a. The lowest isn't settled, since much of it is tunnelling between modes, which this method overestimates across weakly bound layers or chains.", "The forces are those of the antiferromagnetic state that was calculated, at 0 K. Its spins then have less symmetry than the crystal, so the fit averages the force constants over their domains, and misses the harmonic forces by 0.7%. Heat that the spins carry is left out, and so is their scattering of phonons. That scattering would lower the lattice's part, above all where the spins are disordered. In our test at 300 K, MnF₂, MnO and MnTe, and NiO and Fe₂O₃ with a U, came out at 0.7 to 1.4 times their measured conductivities, but Cr₂O₃ at 3.4 times.", "The heat capacity is 1.79 MJ/(m³ K). In displacements as large as classical thermal motion's, the cubic forces are 27% of the harmonic ones. The strongest bonds set that figure, which says little of a loosely held atom. Over all the modes, most of which carry little heat, the phonons' widths are on average 10.6% of their frequencies. Four-phonon collisions make 17% of the scattering of those that carry the heat.", "Half of the heat is carried by phonons below 37 cm⁻¹, and nine tenths below 119, in a spectrum that reaches 332. Half is carried by free paths of over 8.1 nm, in modes that hold 0.73% of the heat capacity. Half is carried by phonons that are faster than 2.1 km/s, and half by those that live longer than 3.5 ps. These medians follow whichever modes still carry the heat, so more scattering can raise them.", "By frequency, in steps of 20 cm⁻¹ from zero, the shares of the heat are 22, 30, 17, 12, 5, 4, 2, 1, 2 and 1%, with 4% above 200. By branch, counted from the lowest at each wavevector, the first 6 carry 23, 20, 23, 4, 3 and 4%, and the other 24 together 22%.", "These are the 8 modes with the largest shares of the heat on this mesh of 1,050 wavevectors, each with its number of equivalent wavevectors, its frequency, speed and lifetime, and their joint share: branch 3 at q = (0, 1/15, 0), ×2, 26 cm⁻¹, 4.5 km/s, 16 ps, 3.6%; branch 3 at q = (1/5, 0, 0), ×2, 20 cm⁻¹, 3.7 km/s, 22 ps, 3.0%; branch 3 at q = (0, 1/15, 1/7), ×4, 32 cm⁻¹, 4.2 km/s, 9.6 ps, 3.0%; branch 1 at q = (0, 0, 1/7), ×2, 12 cm⁻¹, 2.3 km/s, 54 ps, 2.8%; branch 2 at q = (0, 0, 1/7), ×2, 13 cm⁻¹, 2.5 km/s, 42 ps, 2.5%; branch 1 at q = (1/5, 1/15, 0), ×4, 17 cm⁻¹, 2.1 km/s, 24 ps, 1.9%; branch 1 at q = (1/5, 0, 0), ×2, 12 cm⁻¹, 2.3 km/s, 33 ps, 1.8%; branch 2 at q = (1/5, 1/15, 0), ×4, 18 cm⁻¹, 2.4 km/s, 15 ps, 1.6%. The modes nearest Γ also stand for the longer waves that the mesh misses, so their shares, and those of the lowest frequencies, depend on the mesh. The four-phonon rates are sampled at random, so the lifetime and share of a mode that is scattered mostly that way can be far off.", "It would be 16% higher without four-phonon scattering, the same with one isotope of each element, and the same by relaxation times, which treat every collision as resisting the flow. Tunnelling between modes gives 30% of it, or 0.27 W/(m K), which is left out of the shares of the heat above. Our own correction for the longest sound waves, which phono3py's mesh samples poorly, gives 10% of the conductivity. In grains of 100 nm, whose walls scatter every phonon, it is 0.77 W/(m K), or 88% as much. That includes 0.27 W/(m K) of tunnelling, which was calculated again with the walls' scattering added to the modes' widths. Of the heat in those grains, tunnelling aside, half is carried below 45 cm⁻¹ and nine tenths below 137, and the lowest three branches carry 59%. Tunnelling isn't calculated again for the mean values without four-phonon scattering and with one isotope of each element, but is held at 0.27 W/(m K).", "By the fitted force constants, the lowest optical mode at Γ is 44 cm⁻¹, moving the atoms mostly along b, with 95% of its kinetic energy on Sb; and the lowest mode of the waves that double the cell, at q = (0, 0, 1/2), is 31 cm⁻¹, moving the atoms mostly along b, with 70% of its kinetic energy on Sb, 19% on S and 12% on Mn (12% on Mn1). Under 40 cm⁻¹ the fit can be off by tens of cm⁻¹, and can hide a weak instability. A mode can be low because its atoms are heavy, so these shares needn't show which atom is held most loosely.", "At 600 K its phonons are strongly damped. Heat then also shifts their frequencies, which is left out, and can change the value by a third or more.", "Its harmonic spectrum, by frozen waves, leaves it unsettled whether any mode is imaginary."]}, "run_times": {"this_property": ["Drawing of randomly displaced supercells: 2 s on 4 vCPUs (AMD EPYC).", "r²SCAN+rVV10 single point, 74 runs (spin-polarised): from 15 s (60 atoms, 4 k-points) to 92 s (100 atoms, 9 k-points) on 16 vCPUs (AMD EPYC), summing to 52 min.", "PBEsol+U single point (20 atoms, 24 k-points, spin-polarised): 16 s on 4 vCPUs (AMD EPYC).", "PBEsol+U relaxation, 2 runs (20 atoms, spin-polarised): 18 s (24 k-points, 8 steps) and 21 s (80 k-points, 2 steps) on 16 vCPUs (AMD EPYC).", "PBEsol+U single point with band energies, 4 runs (20 atoms, 80 k-points, spin-polarised): from 16 s (bands at 15 k-points) to 47 s (bands at 109 k-points) on 16 vCPUs (AMD EPYC), summing to 1.9 min.", "PBEsol+U DFPT permittivity and Born charges with their ground state (20 atoms, 48 k-points, further k-points of its own for the field's response, spin-polarised): 1.7 min on 16 vCPUs (AMD EPYC).", "phono3py and FourPhonon, phonon Boltzmann transport with three-phonon scattering and randomly sampled four-phonon processes, after a fit of force constants to given forces (10 atoms, 1,050 three-phonon q-points): 12 min on 16 vCPUs (Intel Xeon).", "Together these used 18 vCPU-hours."]}}